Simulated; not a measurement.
{"formula": "SrFeF5", "space_group": "P2_1/c", "property": "electric field gradients and quadrupole couplings", "method": {"name": "r²SCAN+U (U = 2.5 eV on Fe)", "program": "dft", "known_error": "In our tests on 74 crystals, none a known magnet or with a U, 83 quadrupole couplings lay typically 10% from the measured ones, but small ones can be far off, and in four salts with nearly degenerate d orbitals Fe's Mössbauer splittings were mostly 1.6 to 3 times too large."}, "notes": ["The gradients are for atoms at rest. Vzz is the tensor's principal value of largest size. A coupling is the size of eQVzz/h, for the isotope's tabulated quadrupole moment Q (Stone, IAEA, INDC(NDS)-0833, 2021). A site's number counts its element's sites in the structure's order.", "The gradients are those of the magnetic state, whose order, uneven filling of the orbitals or slight distortion can give a site a gradient or an asymmetry that the structure's symmetry forbids. Where it makes a site's atoms differ, the largest is given. An NQR line leaves out the hyperfine field of that order, which would split it.", "The remaining notes are on the crystal's structure and ground state.", "In our tests on five chlorides and bromides, the gap in r²SCAN with a U was up to 1.5 eV too narrow. We have tested no fluoride, whose gap may be several eV too narrow.", "r²SCAN+U can choose the wrong magnetic order, or give one to a crystal that really has none."], "caution": "Some of these results are doubtful; see the notes after them.", "structure": {"cell": {"a": 7.048, "b": 7.271, "c": 14.697, "beta": 95.29}, "sites": [["Sr", "4e", 0.0003, 0.1526, 0.1381], ["Sr", "4e", 0.3095, 0.1555, 0.4134], ["Fe", "4e", 0.1893, 0.6829, 0.1247], ["Fe", "4e", 0.4933, 0.6186, 0.3384], ["F", "4e", 0.0036, 0.0117, 0.6081], ["F", "4e", 0.0288, 0.6912, 0.7062], ["F", "4e", 0.0412, 0.6755, 0.5338], ["F", "4e", 0.304, 0.0029, 0.9048], ["F", "4e", 0.3133, 0.1614, 0.2432], ["F", "4e", 0.3167, 0.197, 0.0685], ["F", "4e", 0.3167, 0.5526, 0.2291], ["F", "4e", 0.3428, 0.6687, 0.8499], ["F", "4e", 0.3493, 0.5782, 0.0405], ["F", "4e", 0.3927, 0.6348, 0.6464]], "relaxed_in": "r²SCAN+U (U = 2.5 eV on Fe)", "starting_structure": "a measured one from the Crystallography Open Database"}, "values": {"sites": {"Sr1": {"Vzz_1e21_V_per_m2": -4.13, "asymmetry": 0.48, "Vzz_axis": "at 17° to its shortest bond (to F)", "isotope": "87Sr", "quadrupole_coupling_size_MHz": 30.5, "highest_NQR_line_MHz": 4.99}, "Sr2": {"Vzz_1e21_V_per_m2": 4.62, "asymmetry": 0.52, "Vzz_axis": "at 87° to its shortest bond (to F)", "isotope": "87Sr", "quadrupole_coupling_size_MHz": 34.1, "highest_NQR_line_MHz": 5.56}, "Fe1": {"Vzz_1e21_V_per_m2": -1.79, "asymmetry": 0.96}, "Fe2": {"Vzz_1e21_V_per_m2": -4.05, "asymmetry": 0.29}, "F1": {"Vzz_1e21_V_per_m2": 6.03, "asymmetry": 0.44}, "F2": {"Vzz_1e21_V_per_m2": 5.32, "asymmetry": 0.55}, "F3": {"Vzz_1e21_V_per_m2": 5.74, "asymmetry": 0.16}, "F4": {"Vzz_1e21_V_per_m2": 6.07, "asymmetry": 0.18}, "F5": {"Vzz_1e21_V_per_m2": 6.74, "asymmetry": 0.5}, "F6": {"Vzz_1e21_V_per_m2": 6.62, "asymmetry": 0.57}, "F7": {"Vzz_1e21_V_per_m2": 9.4, "asymmetry": 0.1}, "F8": {"Vzz_1e21_V_per_m2": 7.25, "asymmetry": 0.38}, "F9": {"Vzz_1e21_V_per_m2": 6.27, "asymmetry": 0.5}, "F10": {"Vzz_1e21_V_per_m2": 10.2, "asymmetry": 0.3}}}, "ground_state": {"method": "r²SCAN+U", "program": "dft", "energy_above_hull_meV_per_atom": 0, "magnetic_order": "antiferromagnetic"}, "notes_on_the_results": {"notes": ["Where the asymmetry is near 1, Vzz's sign and axis say little."]}, "run_times": {"this_property": ["r²SCAN+U single point with electric field gradients (56 atoms, 60 k-points, spin-polarised): 4.0 min on 16 vCPUs (AMD EPYC)."]}}